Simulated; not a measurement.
{"formula": "Ba2Cd2Sb3", "space_group": "C2/m", "property": "band gap under pressure", "method": {"name": "r²SCAN+rVV10, from cells of slightly less and more volume with the shape and atoms relaxed, at 0 K", "program": "dft", "known_error": "In our tests of r²SCAN on nine mostly stiff crystals without moments, the gap's dE/d ln V was on average 1.0 eV from the measured one and its dE/dP 7 meV per GPa, though a soft crystal's error per GPa can be many times that."}, "notes": ["The slopes leave out spin–orbit coupling, which can change them."], "caution": "Some of these results are doubtful; see the notes after them.", "values": {"gap_slope_with_pressure_meV_per_GPa": 22.6, "gap_slope_with_log_volume_eV": -0.88, "least_direct_gap_slope_with_log_volume_eV": -0.62, "hydrostatic_bulk_modulus_GPa": 38.8}, "structure": {"cell": {"a": 18.131, "b": 4.846, "c": 13.45, "beta": 126.84}, "sites": [["Ba", "4i", 0.1018, 0, 0.4439], ["Ba", "4i", 0.2359, 0, 0.8372], ["Cd", "4i", 0.0908, 0, 0.1529], ["Cd", "4i", 0.4581, 0, 0.1897], ["Sb", "4i", 0.1126, 0, 0.9572], ["Sb", "4i", 0.3454, 0, 0.6971], ["Sb", "4i", 0.4193, 0, 0.375]], "relaxed_in": "r²SCAN+rVV10", "starting_structure": "a measured one from the Crystallography Open Database"}, "ground_state": {"method": "r²SCAN+rVV10", "program": "dft", "energy_above_hull_meV_per_atom": 0, "band_gap_eV": 0.24, "band_gap_with_spin_orbit_eV": 0.18, "magnetic_order": "none"}, "notes_on_the_results": {"notes": ["With 1% less and more volume (steps of 0.01 in ln V), and the shape and atoms relaxed, the pressure changes by +0.40 and −0.38 GPa, which is a bulk modulus of 38.8 GPa. Each 1% of volume changes a by 0.38%, b by 0.26% and c by 0.31%, and the angles too.", "The r²SCAN+rVV10 gap changes by +9 meV when squeezed and by −9 meV when stretched, so dE/d ln V is −0.88 eV and dE/dP is 22.6 meV per GPa.", "The least direct gap changes by +6 meV when squeezed and by −7 meV when stretched, so its dE/d ln V is −0.62 eV and its dE/dP is 16.1 meV per GPa.", "A slope of under 1 eV in the volume is within the method's error, so even its sign is unsure.", "The remaining notes are on the crystal's structure and ground state.", "In r²SCAN+rVV10, a gap as narrow as this crystal's is often half the real one, or less."]}, "run_times": {"this_property": ["r²SCAN+rVV10 relaxation in a fixed cell, 7 runs (14 atoms, 80 k-points): from 11 s (1 step) to 26 s (4 steps) on 16 vCPUs (AMD EPYC), summing to 2.4 min.", "r²SCAN+rVV10 single point with band energies, 3 runs (14 atoms, 60 k-points): from 24 s (bands at 104 k-points) to 29 s (bands at 91 k-points) on 16 vCPUs (AMD EPYC), summing to 77 s.", "Together these used 59 vCPU-minutes."]}}